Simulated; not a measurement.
{"formula": "Cs2CdGe3S8", "space_group": "P2_12_12_1", "property": "relaxed structure and ground state", "method": {"name": "r²SCAN", "program": "dft", "in_general": "The crystal is relaxed with density functional theory in a plane-wave PAW code, using r²SCAN, a meta-GGA functional, with spin. DFT starts from a learned potential's guess (PET-MAD or PET-OMat) where that lies near the starting structure, and from the starting structure too where the guess goes far. A few collinear magnetic orders are tried wherever a moment survives, and the relaxation keeps the starting symmetry unless such an order lowers it. All this is at 0 K, for perfectly ordered crystals, without zero-point energy, spin–orbit coupling, a Hubbard U or long-range dispersion forces."}, "values": {"volume_Å3_per_atom": 29.95, "density_g_per_cm3": 3.38, "formation_energy_eV_per_atom": -0.836, "cohesive_energy_eV_per_atom": 3.53, "band_gap_eV": 2.78, "least_direct_gap_eV": 2.78, "magnetic_order": "none"}, "structure": {"cell": {"a": 7.492, "b": 13.005, "c": 17.212}, "sites": [["Cs", "4a", 0.2239, 0.2029, 0.3502], ["Cs", "4a", 0.2464, 0.1329, 0.9442], ["Cd", "4a", 0.0259, 0.9957, 0.6515], ["Ge", "4a", 0.0275, 0.5325, 0.3457], ["Ge", "4a", 0.23, 0.5488, 0.6783], ["Ge", "4a", 0.2415, 0.5484, 0.0183], ["S", "4a", 0.0004, 0.1165, 0.7668], ["S", "4a", 0.0094, 0.427, 0.2395], ["S", "4a", 0.0058, 0.1069, 0.5291], ["S", "4a", 0.0117, 0.4209, 0.4485], ["S", "4a", 0.2126, 0.1272, 0.1516], ["S", "4a", 0.2062, 0.384, 0.6366], ["S", "4a", 0.2337, 0.3826, 0.0581], ["S", "4a", 0.2366, 0.3718, 0.8446]], "relaxed_in": "r²SCAN", "starting_structure": "a measured one from the Crystallography Open Database", "before_relaxation": {"space_group": "P2_12_12_1", "cell": {"a": 7.419, "b": 12.51, "c": 17.084}, "sites": [["Cs", "4a", 0.231, 0.1928, 0.3487], ["Cs", "4a", 0.2479, 0.1322, 0.9452], ["Cd", "4a", 0.0298, 0.9992, 0.6518], ["Ge", "4a", 0.029, 0.5297, 0.3461], ["Ge", "4a", 0.2315, 0.5481, 0.6774], ["Ge", "4a", 0.239, 0.5552, 0.0172], ["S", "4a", 0.0041, 0.1182, 0.7701], ["S", "4a", 0.009, 0.4218, 0.2393], ["S", "4a", 0.0097, 0.1158, 0.5307], ["S", "4a", 0.0124, 0.4124, 0.448], ["S", "4a", 0.2104, 0.1294, 0.15], ["S", "4a", 0.2138, 0.3768, 0.6371], ["S", "4a", 0.2323, 0.3833, 0.056], ["S", "4a", 0.2336, 0.3716, 0.8437]]}}, "measured": ["Measured at an unlisted temperature: a = 7.419 Å, b = 12.510 Å and c = 17.084 Å (Morris et al., Chemistry of Materials, 2013; COD 4001809). The relaxed volume is 5.8% larger. In the measured cell, the relaxed fractional coordinates put every atom within 0.14 Å of its measured place."], "notes_on_the_results": {"notes": ["Relaxed Cs₂CdGe₃S₈: space group P2_12_12_1, 56 atoms in the primitive cell, 29.95 Å³ per atom, 3.38 g/cm³", "Neighbours: Cs1 has 10 S at 3.56 to 4.39 Å and 5 Ge at 4.35 to 4.62 Å [1 more S at 4.86 Å]. Cs2 has 9 S at 3.55 to 3.91 Å. Cd has 4 S (1 at 2.53, 2 at 2.54 and 1 at 2.56 Å) [CdS₄ tetrahedron, angles 101 to 117°]. Ge1, Ge2 and Ge3 have 4 S at 2.16 to 2.29 Å [GeS₄ tetrahedron, angles 95 to 117°]. S1 and S5 have 1 Ge at 2.16 to 2.18 Å, 1 Cd at 2.53 to 2.54 Å (Ge–S–Cd 99 to 106°) and 2 Cs at 3.56 to 3.72 Å. S2 and S7 have 2 Ge at 2.24 to 2.29 Å (84 to 104° apart) and 3 Cs at 3.66 to 4.28 Å. S3 has 1 Ge at 2.16 Å, 1 Cd at 2.56 Å (Ge–S–Cd 99°) and 3 Cs (1 at 3.70, 1 at 3.86 and 1 at 3.91 Å). S4 has 2 Ge at 2.24 and 2.29 Å (105° apart) and 3 Cs (1 at 3.66, 1 at 3.84 and 1 at 4.39 Å). S6 has 2 Ge at 2.25 and 2.27 Å (84° apart) and 2 Cs at 3.79 and 4.05 Å. S8 has 1 Ge at 2.16 Å, 1 Cd at 2.54 Å (Ge–S–Cd 106°) and 1 Cs at 3.55 Å. The shortest Ge–Ge distance is 3.04 Å and Cd–Ge 3.57 Å.", "Formation energy: −0.836 eV per atom, from bcc Cs (space group Im-3m), hcp Cd (space group P6_3/mmc), Ge (space group Fd-3m) and orthorhombic S₈ (space group Fddd).", "Magnetism: no moments survive from a start with parallel spins.", "Band gap (r²SCAN): 2.78 eV, direct, at a point near k = (0, 0.22, 0). The valence bands are as high at Γ, to within 0.01 eV. Here k is in the reciprocal axes of the conventional cell."]}, "run_times": {"this_calculation": ["The learned potential PET-MAD, first guess at the structure, which DFT may not use (56 atoms): 31 s on 4 vCPUs (Intel Xeon).", "r²SCAN single point, 2 runs (56 atoms): 32 s (8 k-points, spin-polarised) and 50 s (45 k-points) on 16 vCPUs (AMD EPYC).", "r²SCAN relaxation (56 atoms, 8 k-points, 6 steps): 27 s on 16 vCPUs (AMD EPYC).", "r²SCAN single point with band energies, 2 runs (56 atoms, 8 k-points): 55 s (bands at 13 k-points) and 75 s (bands at 28 k-points) on 16 vCPUs.", "Together these used 66 vCPU-minutes."]}}